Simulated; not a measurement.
{"formula": "Fe2RhAu", "space_group": "Pmmm", "property": "band gap", "method": {"name": "HSE06, without phonons or spin–orbit coupling", "program": "dft", "known_error": "In our tests HSE06 closed several narrow gaps, of up to 0.3 eV, and an optical one of 0.75 eV. A zero can also be false where the real crystal has a lower symmetry."}, "notes": ["The remaining notes are on the crystal's structure and ground state.", "r²SCAN puts the magnetic metals Cr, Fe and Co too low in energy beside many of their compounds, so one that has been made can seem unstable, most of all where that element is among its competing phases.", "The magnetic orders were compared without spin–orbit coupling, which is strong on Rh, and can change which is lowest.", "r²SCAN can give a metal moments that are too large, or that the real one lacks, and can choose the wrong order."], "structure": {"cell": {"a": 2.84, "b": 3.631, "c": 5.508}, "sites": [["Fe", "2q", 0, 0, 0.226], ["Rh", "1f", 0.5, 0.5, 0], ["Au", "1h", 0.5, 0.5, 0.5]], "relaxed_in": "r²SCAN", "starting_structure": "a calculated one from the Alexandria database"}, "values": {"band_gap_eV": 0.0}, "ground_state": {"method": "r²SCAN", "program": "dft", "energy_above_hull_meV_per_atom": 114, "band_gap_eV": 0.0, "band_gap_with_spin_orbit_eV": 0.0, "magnetic_order": "ferromagnetic"}, "notes_on_the_results": {"notes": ["Neither spin has a gap at the Fermi level in HSE06."]}, "run_times": {"this_property": ["HSE06 single point with band energies (4 atoms, 256 k-points, bands at 11 k-points, spin-polarised): 21 s on 16 vCPUs (Intel Xeon).", "HSE06 single point (4 atoms, 256 k-points, spin-polarised): 19 s on 16 vCPUs (Intel Xeon).", "Together these used 11 vCPU-minutes."]}}